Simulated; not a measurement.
{"formula": "SrMgSi", "space_group": "Pnma", "property": "point defect", "of": {"defect": "Al on Mg's site"}, "method": {"name": "HSE06 supercell at one k-point, with the atoms held where r²SCAN left them after a search in PBEsol, and corrected for its size", "program": "VASP 6.6.1, with our DFT code for the band gap and the permittivities, and pydefect 0.10.1 for the correction"}, "notes": ["Only the nearest neighbours are listed, so longer bonds may be left out.", "A shallow level's depth isn't the hybrid's own, since the model takes its mass and permittivity from the study in r²SCAN.", "The remaining notes are on the crystal's structure and ground state.", "A real form can lie above another if it is made at high pressure or temperature. DFT can also misrank two forms, as r²SCAN puts rutile above anatase, and hcp Co above bcc."], "caution": "Some of these results are doubtful; see the notes after them.", "structure": {"cell": {"a": 7.82, "b": 4.597, "c": 8.476}, "sites": [["Sr", "4c", 0.0139, 0.25, 0.1843], ["Mg", "4c", 0.1427, 0.25, 0.5646], ["Si", "4c", 0.2824, 0.25, 0.8923]], "relaxed_in": "r²SCAN", "starting_structure": "a calculated one from the Materials Project"}, "values": {"host_band_gap_eV": 0.35, "stable_charges": [1, 0], "transition_levels": [{"charges": "+1/0", "above_valence_band_eV": 0.35, "below_conduction_band_eV": 0.0, "kind": "shallow donor"}]}, "ground_state": {"method": "r²SCAN", "program": "our DFT code", "energy_above_hull_meV_per_atom": 12, "magnetic_order": "none"}, "notes_on_the_results": {"notes": ["Charges from +1 to −1 were calculated, in a supercell of 48 atoms whose images lie 11.5 Å apart. There, at one mean-value k-point, away from Γ, VASP relaxed ten defect structures with PBEsol, and then, with r²SCAN, the best at each charge that the defect held. A relaxation stops, often at its first step in the second functional, once it is predicted to gain under 4 meV more in the first or 8 meV in the second, and that gain is counted. One that runs out of steps may have up to 50 meV left. The size correction (after Kumagai and Oba) uses a static permittivity of 24 to 30 by axis, from our DFT code's perturbation theory with r²SCAN. That functional gives this crystal a direct gap of only 0.27 eV, so the permittivity is a rough one, from a coarse k-mesh that avoids the points of high symmetry.", "VASP then ran HSE06 on three of the defect's structures and on the perfect cell, with the atoms held. Those are the states that were stable in r²SCAN or might become so, and the hybrid hasn't tested any other charge. The valence-band top is the perfect cell's highest level, moved by r²SCAN's step from its k-point to the true top, and the gap of 0.4 eV is HSE06's by our DFT code.", "As the Fermi level rises through the gap, the defect's charge goes from +1 to 0. (+1/0) is shallow: no deeper state of its electron was found, and a hydrogen-like model with a calculated band mass of 0.4 free-electron masses binds it by under 0.01 eV. No negative state was found to be stable in the gap (though the crossing (+1/−1) lies only 0.22 eV inside the conduction band).", "Counting from the valence-band top, the study from r²SCAN's energies, in the same gap, has (+1/0) shallow, under 0.01 eV from the conduction-band bottom by a hydrogen-like model.", "At a charge of +1, it has 4 Si at 2.64 to 2.90 Å, 3 Sr at 3.35 to 3.37 Å and 2 Mg at 3.38 to 3.41 Å, where Mg had 4 Si at 2.79 to 2.98 Å, 3 Sr at 3.37 Å and 2 Mg at 3.39 Å.", "At a charge of −1 the extra electrons spread widely from each of the search's usual starting structures that settled in PBEsol, whose conduction band lies too low. So four distorted starting structures were relaxed again at a k-point where that band lies 0.25 eV higher. None gave a settled structure with those electrons localised in the gap. A DX centre isn't ruled out.", "The remaining notes are on the crystal's structure and ground state.", "The crystal lies 12 meV per atom above another structure of this formula, one built by analogy with a form of BaMgSi, in space group P4/nmm.", "In r²SCAN, a gap as narrow as this crystal's is often half the real one, or less."], "on_the_method": {"known_error": "Twenty donors' levels were 0.13 eV from measured ones on average, but the eight deeper than 0.1 eV were 0.3 off and the worst 1.2."}}, "run_times": {"this_property": ["Our DFT code, r²SCAN single point (12 atoms, 45 k-points): 5 s on 4 vCPUs (AMD EPYC).", "Our DFT code, HSE06 single point with band energies, 2 runs (12 atoms, 54 k-points, bands at 4 k-points): 80 to 91 s each on 16 vCPUs (Intel Xeon).", "Our DFT code, r²SCAN single point with band energies (12 atoms, 72 k-points, bands at 4 k-points): 7 s on 4 vCPUs (AMD EPYC).", "Our DFT code, r²SCAN DFPT permittivity and Born charges with their ground state (12 atoms, 45 k-points): 98 s on 16 vCPUs (Intel Xeon).", "Our DFT code, r²SCAN DFPT Γ-point phonons with their ground state (12 atoms, 45 k-points): 7.0 min on 16 vCPUs (Intel Xeon).", "pydefect, finite-size charge corrections, 12 runs: 2 to 3 s each on 4 vCPUs (AMD EPYC), summing to 30 s.", "Its runs, timed or not, include those on the perfect crystal, and the semilocal search for the defect's structures."]}}